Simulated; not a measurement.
{"formula": "MnMoTeO6", "space_group": "P2_12_12", "property": "altermagnetism and spin splitting", "method": {"name": "r²SCAN+U+rVV10 (U = 1.7 eV on Mn and 2.7 eV on Mo)", "program": "dft", "known_error": "Its classing of a given order agreed with a second analysis for all 137 antiferromagnets in our tests, and r²SCAN overstated the largest splitting by 40% in the one metal that we set against photoemission (Yang et al., arXiv:2405.12575)."}, "notes": ["In the calculated order, spins are opposed in all of the Mn–Mn pairs at 3.69 Å and in none at 5.11 Å. The real crystal's pattern can be another.", "A mean splitting is over a k-mesh with points where symmetry allows no splitting, which in our tests made it typically 5% too low, and can hide most of a small one.", "The search can miss an order that alternates from cell to cell, which would be no altermagnet. In our tests on 166 altermagnets that such a search had put below all other sorts of order, a missed one cut that lead by over 25% in a quarter of them, and lay below the altermagnet in two.", "The remaining notes are on the crystal's structure and ground state.", "In our tests on oxides, the gap in r²SCAN with a U missed measured ones by 0.5 eV on average, and was about as often too wide as too narrow.", "r²SCAN+U+rVV10 can choose the wrong magnetic order, or give one to a crystal that really has none."], "caution": "Some of these results are doubtful; see the notes after them.", "values": {"is_altermagnet": true, "largest_spin_moment_within_a_sphere_μB": 4.2, "wave_type": "d", "mean_splitting_in_the_top_1_eV_of_filled_states_eV": 0.028, "mean_splitting_in_the_bottom_1_eV_of_empty_states_eV": 0.012, "largest_splitting_in_those_filled_states_eV": 0.115, "is_clearly_below_other_sorts_of_order": false, "best_other_order_less_best_altermagnet_meV_per_magnetic_atom": 0.0}, "structure": {"cell": {"a": 5.109, "b": 5.279, "c": 8.883}, "sites": [["Mn", "2a", 0, 0, 0.0224], ["Mo", "2b", 0, 0.5, 0.6864], ["Te", "2b", 0, 0.5, 0.2538], ["O", "4c", 0.1612, 0.2941, 0.5699], ["O", "4c", 0.2138, 0.6765, 0.1144], ["O", "4c", 0.25, 0.1867, 0.2092]], "relaxed_in": "r²SCAN+U+rVV10 (U = 1.7 eV on Mn and 2.7 eV on Mo)", "starting_structure": "a calculated one from the Materials Project"}, "ground_state": {"method": "r²SCAN+U+rVV10", "program": "dft", "energy_above_hull_meV_per_atom": 22, "magnetic_order": "antiferromagnetic"}, "notes_on_the_results": {"notes": ["It is an altermagnet, of d-wave type. No translation or inversion takes one spin's atoms to the other's, but a twofold screw rotation does. So the two spins' bands are split, with a sign that changes across two surfaces through Γ. Of the orders that were searched, the best that isn't an altermagnet lies within 0.5 meV per Mn of it, which is too close to rank. That compares the best order of each sort on the structure and k-points of the search's rougher runs, and so leaves out what each gains by relaxing. Some planes of its magnetic atoms lie 8.5 Å apart, and with the spins reversed in every other period across those it would be no altermagnet. With no atom moved, that order lies within 0.5 meV per Mn of it, which is too close to rank. The energy that is given for the best other order counts that one too.", "The splittings leave out spin–orbit coupling, and are between each band and the same band of the other spin at its k-point. The largest splitting found in the top 1 eV of the filled states is 0.12 eV, between −1.03 and −0.91 eV from the valence top, at a point near k = (0.25, 0.25, 0.5). Bands are paired in order of energy, which understates a splitting where they cross. Here k is in the reciprocal axes of the conventional cell."]}, "run_times": {"this_property": ["r²SCAN+U+rVV10 single point (36 atoms, 18 k-points, spin-polarised): 28 s on 16 vCPUs (AMD EPYC)."]}}